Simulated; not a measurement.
{"formula": "Tl5FeCl8", "space_group": "F-43m", "property": "refractive index and optical absorption", "method": {"name": "r²SCAN+U+rVV10 by independent particles, moved to HSE06's gap, without excitons, local fields, phonons or spin–orbit coupling", "program": "dft", "known_error": "We have no test on magnets, and in our tests on 54 other crystals with direct gaps over 1.2 eV, it missed the refractive index measured below the gap by 3% on average."}, "notes": ["In a magnet one shift for all transitions is crude, and those within an ion's own shell, which colour many such crystals, are missing. If p, d or f levels of Tl form a band edge, spin–orbit coupling mixes them, which can brighten a weak or forbidden transition, though not one that parity forbids.", "The onsets share the error of HSE06's gap. In our tests on 44 magnetic insulators of 3d metals, HSE06 missed the measured gap, mostly an edge of absorption, by 0.7 eV on average, and was usually too wide.", "The remaining notes are on the crystal's structure and ground state.", "In our tests on five chlorides and bromides, the gap in r²SCAN with a U was up to 1.5 eV too narrow.", "r²SCAN+U+rVV10 can choose the wrong magnetic order, or give one to a crystal that really has none."], "caution": "Some of these results are doubtful; see the notes after them.", "structure": {"cell": {"a": 12.46}, "sites": [["Tl", "4a", 0, 0, 0], ["Tl", "16e", 0.6225, 0.6225, 0.6225], ["Fe", "4c", 0.25, 0.25, 0.25], ["Cl", "16e", 0.3523, 0.3523, 0.3523], ["Cl", "16e", 0.8595, 0.8595, 0.8595]], "relaxed_in": "r²SCAN+U+rVV10 (U = 2.5 eV on Fe)", "starting_structure": "a calculated one from the Alexandria database"}, "values": {"refractive_index_at_long_wavelengths": 1.93, "electronic_permittivity": 3.73, "refractive_index_at_589_nm": 2.07, "abbe_number": null, "onset_of_direct_absorption_at_1_per_μm_eV": 2.31, "onset_above_band_gap_eV": 0.08, "onset_of_direct_absorption_at_10_per_μm_eV": 2.59, "direct_absorption_at_589_nm_per_μm": 0, "efficiency_of_an_ideal_solar_cell_0.5_μm_thick_by_direct_absorption_percent": 13.8}, "ground_state": {"method": "r²SCAN+U+rVV10", "program": "dft", "energy_above_hull_meV_per_atom": 87, "magnetic_order": "antiferromagnetic"}, "notes_on_the_results": {"notes": ["Every transition is moved up by 0.58 eV, which makes the least direct gap 2.25 eV, as in HSE06. That is also its band gap, to within 0.02 eV.", "The transition across r²SCAN+U+rVV10's least direct gap is forbidden or nearly so: its Kane energy 2|p|²/m is under 0.01 eV. The first transition at that point whose mean Kane energy is 1 eV or more lies 3.06 eV higher.", "Up to 9 eV, the mean ε₂, smoothed by 0.1 eV, has 6 peaks, of which the lowest in energy and the most prominent are 1.4 at 2.6 eV, 2.1 at 4.1 eV, 4.9 at 5.3 eV and 7.1 at 6.5 eV.", "The index rises by 0.3244 from 656 to 486 nm, for an Abbe number of 3.3, which doesn't count, since the crystal absorbs at or near those wavelengths.", "Sunlight (AM1.5G) offers 10.1 mA/cm² above the band gap of 2.23 eV, of which a film 500 nm thick on a mirror, with no reflection at its front, absorbs 7.8. With only the radiative loss of a perfect absorber with that gap, a film's efficiency would be 13.8%.", "The order of its spins splits polarisations that the given structure makes alike, so the spread of the onsets is unsure, and the birefringence may owe something to that order.", "The remaining notes are on the crystal's structure and ground state.", "The spins lie 8.8 Å or more apart and hardly couple, so they would be paramagnetic at all but the lowest temperatures."]}, "run_times": {"this_property": ["HSE06 single point with band energies (28 atoms, 8 k-points, bands at 5 k-points, spin-polarised): 2.0 min on 32 vCPUs (Intel Xeon).", "r²SCAN+U+rVV10 single point with independent-particle optics (28 atoms, 54 k-points, 312 bands, k·p interpolation between the k-points, spin-polarised): 3.8 min on 16 vCPUs (Intel Xeon).", "r²SCAN+U+rVV10 single point with independent-particle optics (28 atoms, 54 k-points, 1 k-point for the optics, 66 empty bands, spin-polarised): 55 s on 16 vCPUs (AMD EPYC).", "Together these used 2.3 vCPU-hours."]}}